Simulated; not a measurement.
{"formula": "ZrCl", "space_group": "P-3m1", "property": "orbital make-up of the electronic states", "method": {"name": "r²SCAN+rVV10, with Löwdin's projections of the states", "program": "our DFT code", "known_error": "In our tests on 61 crystals, our DFT code and VASP agreed within 0.05 eV on a centre and 1 point on a share nine times in ten, but another choice of orbitals often changes a share by 10 to 60% of itself, and typically moves a centre by 0.1 eV, or by 0.3 for an early metal's d and 0.7 for a metal's p."}, "notes": ["Our DFT code projects the states on free atoms' orbitals, made orthogonal by Löwdin's method, and our own script averages over energy, so counts and shares are approximate.", "A shell's centre is the mean energy of the middle 80% of its filled states, over all its element's atoms, and its marks are the means around their 10% and 90% points. Its count includes its share of the bonds, so a formally empty shell has one too.", "Energies are from the Fermi level, and states are counted down to −17 eV. A shell may have gaps between its marks, so its centre is a mean and needn't be a level. Weight in a distant band can pull a mark far out, and the centre too.", "Densities of states are of both spins, and are converged to about 5%, except beside narrow peaks and in dips. Those at the Fermi level are averaged over about 0.1 eV, so beside a steep edge they take in its tail.", "The rest of the states lies in shells that aren't named, such as most elements' outer s, or in no orbital, as between the atoms. Most metals' empty p shells aren't projected on, so their neighbours' counts and shares take in part of that weight.", "The remaining notes are on the crystal's structure and ground state.", "Without a U, r²SCAN+rVV10 can turn an insulating oxide or halide with moments into a metal.", "r²SCAN+rVV10 can give a metal moments that are too large, or that the real one lacks, and can choose the wrong order."], "caution": "The crystal's structure or ground state is in some doubt; see the notes after the results.", "structure": {"cell": {"a": 3.334, "c": 9.194}, "sites": [["Zr", "2d", "1/3", "2/3", 0.1363], ["Cl", "2d", "1/3", "2/3", 0.6683]], "relaxed_in": "r²SCAN+rVV10", "starting_structure": "a calculated one from the Materials Project"}, "values": {"filled_shells": {"Zr 4d": {"electrons_per_atom": 2.9, "centre_eV": -1.88, "lower_mark_eV": -5.8, "upper_mark_eV": -0.5}, "Cl 3p": {"electrons_per_atom": 5.3, "centre_eV": -5.57, "lower_mark_eV": -6.8, "upper_mark_eV": -3.9}}, "states_at_the_fermi_level_per_eV_per_atom": 0.4, "mean_states_per_eV_per_atom_in_ranges_from_the_fermi_level": {"−1.5 to 0 eV": 0.63, "−0.3 to 0 eV": 0.35, "0 to 0.3 eV": 0.54, "0 to 1.5 eV": 0.63}, "shares_at_the_fermi_level_percent": {"Zr 4d": 90, "Cl 3p": 2, "the rest": 8}, "states_at_the_fermi_level_per_eV_per_atom_of_its_element": {"Zr 4d": 0.71, "Cl 3p": 0.018}}, "ground_state": {"method": "r²SCAN+rVV10", "program": "our DFT code", "energy_above_hull_meV_per_atom": 74, "magnetic_order": "ferromagnetic", "kind_of_order_is_decided_in_this_method": false}, "notes_on_the_results": {"notes": ["Within 1.5 eV of the Fermi level the density of states, per eV and atom and averaged over about 0.1 eV, is highest (1.13) at −0.95 eV. It stays above half of that from −1.83 to −0.78 eV, which reaches beyond those 1.5 eV. Within 1.5 eV of the Fermi level it is lowest (0.20) at −0.35 eV.", "The remaining notes are on the crystal's structure and ground state.", "The crystal lies 74 meV per atom above another structure of this formula, one from the Materials Project in space group R-3m.", "The magnetic order is undecided, since the lowest states are too close to rank with confidence."]}, "run_times": {"this_property": ["Our DFT code, r²SCAN+rVV10 single point with density of states (4 atoms, 576 k-points, 3,703-point k-mesh for the density of states, spin-polarised): 15 s on 16 vCPUs (AMD EPYC)."]}}